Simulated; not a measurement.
{"formula": "Cu2InAlS4", "space_group": "I-4", "property": "elastic stiffness", "method": {"name": "r²SCAN, from the stresses under strains of about 1% with the atoms relaxed, at 0 K", "program": "dft", "known_error": "In our tests of r²SCAN on semiconductors and insulators without moments, the bulk modulus was typically 6% from the measured one (167 crystals), and the shear modulus 4%, mostly too high (57)."}, "notes": ["The constants are the independent ones, in Voigt's notation, with x along a and y in the plane of a and b.", "The first three moduli are a polycrystal's, as Hill's means of Reuss's and Voigt's bounds, and they give the sound speeds and the Debye temperature. The hydrostatic bulk modulus is a single crystal's, in the limit of zero pressure. The minimum conductivity is Cahill's estimate of what vibrations alone would carry in the same solid fully disordered, at high temperature, and isn't the crystal's.", "An elastically stable crystal can still have unstable vibrations.", "The remaining notes are on the crystal's structure and ground state.", "r²SCAN puts Cu's and Ag's filled d levels too high, so such a compound's gap is typically 0.6 to 1.1 eV too narrow, and can close."], "values": {"bulk_modulus_GPa": 80.2, "shear_modulus_GPa": 31.6, "young_modulus_GPa": 83.8, "poisson_ratio": 0.33, "elastically_stable": true, "elastic_constants_GPa": {"C11": 105, "C12": 65.5, "C13": 68.2, "C33": 107, "C44": 44.3, "C66": 43.1, "C16": -0.7}, "density_g_per_cm3": 4.18, "hydrostatic_bulk_modulus_GPa": 80.2, "bulk_modulus_bounds_GPa": [80.2, 80.2], "shear_modulus_bounds_GPa": [29.1, 34.1], "universal_anisotropy_index": 0.85, "bulk_over_shear_modulus": 2.54, "young_moduli_along_x_y_z_GPa": [54.2, 54.2, 52.8], "linear_compressibilities_along_x_y_z_per_TPa": [4.32, 4.32, 3.83], "longitudinal_sound_speed_km_per_s": 5.41, "transverse_sound_speed_km_per_s": 2.75, "mean_sound_speed_km_per_s": 3.08, "debye_temperature_K": 340, "minimum_lattice_thermal_conductivity_W_per_m_K": 0.83}, "structure": {"cell": {"a": 5.406, "c": 10.805}, "sites": [["Cu", "2a", 0, 0, 0], ["Cu", "2c", 0, 0.5, 0.25], ["In", "2b", 0, 0, 0.5], ["Al", "2d", 0, 0.5, 0.75], ["S", "8g", 0.2319, 0.2399, 0.8674]], "relaxed_in": "r²SCAN", "starting_structure": "a calculated one from the Materials Project"}, "ground_state": {"method": "r²SCAN", "program": "dft", "energy_above_hull_meV_per_atom": 5, "magnetic_order": "none"}, "run_times": {"this_property": ["r²SCAN relaxation in a fixed cell for the elastic constants, 5 runs (8 atoms, 128 k-points): from 9 s (1 step) to 77 s (5 steps) on 4 vCPUs (Intel Xeon), summing to 3.4 min."]}}